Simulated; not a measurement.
{"material": "amorphous Al₆₁Sr₂₅Ti₁₄ oxide", "nominal_atomic_percent": {"Al": 24.95, "O": 59.1, "Sr": 10.22, "Ti": 5.73}, "how_its_cells_were_made": "The learned potential PET-MAD-S 1.6 cooled 6 melts of about 100 atoms (starting temperature 2900 to 3800 K) at 64 to 84 K/ps, with its pressure corrected to DFT's, to 45% of their starting temperature, and then to 300 K in a few ps. VASP, in r²SCAN+rVV10 without spin, then relaxed each glass's atoms and volume at 0 K. Springs kept the hot anions from pairing. So fast a quench leaves more disorder than a real glass has, and the composition may really crystallise or unmix.", "cell": "Number 5 of 6. One cell's values scatter about the glass's.", "atoms_in_the_cell": {"Al": 24, "O": 58, "Sr": 10, "Ti": 6}, "structure": {"method": "A learned potential's quench, last relaxed in r²SCAN+rVV10 by our DFT code.", "cubic_cell_side_angstrom": 10.777, "positions_angstrom": {"Al": [[0.57, 1.4, 2.93], [0.68, 0.85, 8.22], [0.49, 7.03, 5.47], [10.75, 4.29, 4.35], [5.26, 7.19, 5.67], [6.63, 9.83, 4.44], [6.32, 2.23, 7.66], [7.27, 3.31, 10.34], [9.57, 4.54, 0.85], [3.83, 1.45, 9.41], [2.66, 5.57, 4.47], [5.14, 4.6, 6.0], [0.94, 10.18, 5.32], [3.13, 8.79, 4.95], [9.96, 1.55, 0.39], [0.43, 7.01, 2.42], [8.58, 2.71, 2.78], [10.22, 8.92, 7.8], [3.38, 7.58, 2.6], [8.47, 0.58, 9.07], [3.19, 3.08, 3.54], [3.59, 0.26, 3.64], [6.02, 1.81, 4.81], [4.47, 2.7, 0.72]], "O": [[6.63, 7.78, 9.04], [4.92, 1.21, 8.05], [8.97, 9.6, 0.7], [4.44, 6.89, 1.44], [6.58, 8.35, 5.37], [8.41, 4.3, 2.13], [9.01, 7.3, 9.95], [6.17, 2.97, 0.9], [6.06, 3.04, 6.11], [10.67, 3.2, 0.55], [10.43, 8.52, 2.84], [3.99, 4.4, 4.59], [3.88, 7.15, 4.33], [3.64, 5.93, 9.66], [10.3, 0.76, 9.52], [2.32, 1.5, 3.04], [4.32, 1.86, 4.32], [5.06, 6.07, 7.14], [1.38, 8.49, 5.14], [8.09, 5.57, 7.7], [4.11, 8.52, 6.37], [3.75, 3.64, 1.97], [10.57, 6.12, 4.05], [5.28, 10.44, 3.45], [8.0, 9.91, 3.35], [7.94, 1.57, 7.72], [6.04, 5.62, 10.18], [3.78, 3.22, 9.94], [0.29, 10.32, 6.97], [8.75, 9.64, 8.39], [4.17, 0.99, 0.33], [0.63, 8.59, 9.09], [10.27, 2.78, 3.46], [7.0, 10.54, 9.79], [1.69, 3.99, 4.08], [6.29, 3.48, 8.89], [2.69, 10.61, 5.21], [9.7, 4.18, 5.7], [3.04, 9.27, 3.07], [6.11, 5.71, 4.92], [0.35, 0.5, 1.42], [2.31, 0.78, 8.85], [3.98, 3.94, 7.36], [4.04, 8.63, 9.78], [10.13, 7.6, 6.65], [10.74, 0.25, 4.15], [2.08, 6.38, 2.89], [7.24, 2.41, 3.78], [0.55, 2.21, 7.16], [10.49, 5.96, 1.19], [0.75, 5.85, 9.39], [6.46, 8.47, 0.67], [6.63, 0.38, 5.62], [8.5, 4.62, 10.22], [8.35, 1.94, 10.32], [1.34, 7.74, 0.85], [1.81, 6.01, 5.95], [8.88, 1.25, 1.89]], "Sr": [[2.66, 7.3, 8.01], [10.17, 4.19, 8.08], [9.19, 1.68, 5.7], [5.95, 5.01, 2.52], [5.9, 9.7, 7.63], [2.13, 4.95, 0.53], [2.9, 2.07, 6.51], [6.56, 0.28, 1.38], [8.31, 6.31, 5.46], [2.13, 9.95, 0.18]], "Ti": [[4.69, 4.74, 8.84], [7.64, 6.15, 9.24], [7.77, 8.9, 10.21], [5.13, 7.44, 10.51], [0.12, 7.22, 10.29], [9.54, 10.0, 2.39]]}}, "density": {"method": "The volume that VASP's r²SCAN+rVV10 gave after the learned potential's quench.", "known_error": "It was 4% from the measured density (root mean square) in 45 oxide glasses and dense films.", "g_per_cm3": 3.63}, "thermal_conductivity": {"method": "Calculated by the harmonic theory of Allen and Feldman, in r²SCAN+rVV10 without spin, by our plane-wave PAW DFT code. That relaxed the cell's atoms again at its volume, to 0.003 eV/Å, and found its force constants by perturbation theory, at 500 eV and Γ. They were interpolated to 4×4×4 wavevectors, with the long-ranged forces of the Born charges. A mode's diffusivity sums its couplings to the others by the heat flux, and we gave that sum's delta function a Gaussian's standard deviation of 1.3 meV, which is four spacings of the lower half of the modes. The modes have Bose–Einstein statistics, and the structure is frozen at every temperature. Anharmonicity, the long free paths of sound waves, any electrons' heat and a film's interfaces are left out.", "known_error": "It usually reads low, and it failed its check on films. For about 55 bulk oxide glasses at room temperature, it gave a median 0.8 of the measured value, and 0.65 to 1.1 for eight in ten. About a quarter of those were measured as diffusivities, which we multiplied by our own heat capacities. For 19 oxide and nitride films the median was 0.8 too, but that range was 0.5 to 1.6, and it predicted the changes between one laboratory's films no better than assuming none. In–Zn and In–Ga–Zn oxides read 0.45 to 0.75, and no oxide of Hf or Zr could be checked. Other temperatures are nearly unchecked, and the cold values can be much lower still, as Si₃N₄'s was at 100 K.", "at_300_k_w_per_m_k": 0.982, "along_x_y_and_z_at_300_k_w_per_m_k": [0.94, 1.08, 0.925], "by_temperature_w_per_m_k": {"100 K": 0.445, "150 K": 0.646, "200 K": 0.794, "250 K": 0.903, "300 K": 0.982, "400 K": 1.08, "500 K": 1.14, "600 K": 1.18}}, "dielectric_response": {"method": "Perturbation theory in r²SCAN+rVV10 by our DFT code, on a shifted 2×2×2 mesh, with the ions' part from the harmonic modes at Γ. One soft mode can dominate that part in a cell.", "known_error": "These weren't themselves checked against measurements. In 356 oxide cells both constants were a median 2% above those of a method in VASP, whose static constant erred by about 25% against measured oxides. That one was 1.6 to 1.8 times too high for five of nine films with much La or Zr, and only 0.4 to 0.6 of the four highest measured constants, those of Nb₂O₅, SrTa₂O₆, LaLuO₃ and a bismuth borate.", "electronic_dielectric_constant": 3.13, "static_dielectric_constant": 11.2, "mean_born_charges_e": {"Al": 2.72, "O": -1.98, "Sr": 2.5, "Ti": 4.07}}, "run_times": ["r²SCAN+rVV10 relaxation, perturbation theory with a field and Allen–Feldman sums in our DFT code (98 atoms): 425 s on 16 vCPUs (AMD EPYC)."]}